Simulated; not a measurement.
{"formula": "MoSe2", "space_group": "R3m", "property": "self-trapping of a carrier as a small polaron", "of": {"carrier": "hole"}, "method": {"name": "r²SCAN+rVV10 supercell at one k-point, searched from several distortions in PBEsol, with the carrier's self-interaction avoided by taking its energy from an orbital of the distorted, neutral cell and its forces from a run with a twentieth of it", "program": "VASP 6.6.1, with our DFT code for the permittivities", "known_error": "In 34 cases in oxides and halides, of which only three were free holes, it agreed with measurement on whether a carrier traps itself."}, "notes": ["A starting distortion around a single atom was calculated for Mo and Se."], "caution": "The crystal's structure or ground state is in some doubt; see the notes after the results.", "values": {"trapping_energy_eV": 0.0}, "structure": {"cell": {"a": 3.308, "c": 19.602}, "sites": [["Mo", "3a", 0, 0, 0], ["Se", "3a", 0, 0, 0.2489], ["Se", "3a", 0, 0, 0.4178]], "relaxed_in": "r²SCAN+rVV10", "starting_structure": "a calculated one from the Open Quantum Materials Database"}, "ground_state": {"method": "r²SCAN+rVV10", "program": "our DFT code", "energy_above_hull_meV_per_atom": 0, "magnetic_order": "none"}, "notes_on_the_results": {"notes": ["The supercell has 48 atoms, and its images lie 10.1 Å apart. In that cell, at one mean-value k-point, away from Γ, VASP relaxed six starting distortions with PBEsol, in which none bound the hole, and then the likeliest of them with r²SCAN+rVV10. In r²SCAN+rVV10, at that k-point, the undistorted cell's highest filled orbital is 74% on Mo and 26% on Se, counting only what lies within spheres about the atoms.", "No self-trapped hole was found. From the likeliest starting structure it spread too far to count as localised in both functionals, even when the forces that it exerts on the atoms were artificially increased. So the trapping energy is given as 0. A large polaron, wider than the cell, isn't ruled out.", "The remaining notes are on the crystal's structure and ground state.", "At its size, the gap in r²SCAN+rVV10 is typically 20 to 40% too narrow, by our tests, and can be under half the real one."]}, "run_times": {"this_property": ["Our DFT code, r²SCAN single point, 2 runs (3 atoms): 2 s (196 k-points) and 3 s (722 k-points) on 4 vCPUs (AMD EPYC).", "Our DFT code, r²SCAN single point with band energies, 3 runs (3 atoms, 196 k-points): from 3 s (bands at 19 k-points) to 4 s (bands at 112 k-points) on 4 vCPUs (AMD EPYC), summing to 10 s.", "Our DFT code, r²SCAN DFPT Γ-point phonons, permittivity and Born charges with their ground state (3 atoms, 256 k-points, 256-point k-mesh for the density and further k-points of its own for the field's response): 13 s on 4 vCPUs (AMD EPYC)."]}}